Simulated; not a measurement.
{"formula": "BeSnAsP", "space_group": "I2_12_12_1", "property": "point defect", "of": {"defect": "Al on Sn's site"}, "method": {"name": "HSE06 supercell at one k-point, with the atoms held where r²SCAN left them after a search in PBEsol, and corrected for its size", "program": "VASP 6.6.1, with our DFT code for the band gap and the permittivities, and pydefect 0.10.1 for the correction"}, "notes": ["Charges from +1 to −1 were calculated, in a supercell of 48 atoms whose images lie 10.3 Å apart. There, at one mean-value k-point, away from Γ, VASP relaxed eight defect structures with PBEsol, and then, with r²SCAN, the best at each charge that the defect held. A relaxation stops, often at its first step in the second functional, once it is predicted to gain under 4 meV more in the first or 8 meV in the second, and that gain is counted. One that runs out of steps may have up to 50 meV left. The size correction (after Kumagai and Oba) uses a static permittivity of 12.4 to 12.6 by axis.", "Only the nearest neighbours are listed, so longer bonds may be left out.", "A shallow level's depth isn't the hybrid's own, since the model takes its mass and permittivity from the study in r²SCAN."], "caution": "Some of these results are doubtful; see the notes after them.", "structure": {"cell": {"a": 5.509, "b": 5.508, "c": 11.087}, "sites": [["Be", "4c", 0, 0.25, 0.1321], ["Sn", "4c", 0, 0.25, 0.6268], ["As", "4b", 0.25, 0.443, 0], ["P", "4a", 0.2026, 0, 0.25]], "relaxed_in": "r²SCAN", "starting_structure": "a calculated one from the Open Quantum Materials Database"}, "values": {"host_band_gap_eV": 1.38, "stable_charges": [0, -1], "transition_levels": [{"charges": "0/-1", "above_valence_band_eV": 0.03, "below_conduction_band_eV": 1.35, "kind": "shallow acceptor"}]}, "ground_state": {"method": "r²SCAN", "program": "our DFT code", "energy_above_hull_meV_per_atom": 8, "magnetic_order": "none"}, "notes_on_the_results": {"notes": ["VASP then ran HSE06 on two of the defect's structures and on the perfect cell, with the atoms held. Those are the states that were stable in r²SCAN or might become so, and the hybrid hasn't tested any other charge. The valence-band top is the perfect cell's highest level, moved by r²SCAN's step from its k-point to the true top, and the gap of 1.4 eV is HSE06's by our DFT code. These values leave out spin–orbit coupling, which narrows the ground state's gap by 0.04 eV.", "As the Fermi level rises through the gap, the defect's charge goes from 0 to −1. (0/−1) is shallow: no deeper state of its hole was found, and a hydrogen-like model with a calculated band mass of 0.3 free-electron masses binds it by roughly 0.026 eV. No positive state was found to be stable in the gap.", "Counting from the valence-band top, the study from r²SCAN's energies, in the same gap, has (0/−1) shallow, about 0.026 eV from the valence-band top by a hydrogen-like model.", "At a charge of −1, it has 2 P at 2.39 Å and 2 As at 2.45 Å, where Sn had 2 P at 2.54 Å and 2 As at 2.59 Å.", "In HSE06 some of the charge is in a band at a charge of 0, so that state is left out.", "These further numbers aren't settled. A state at a charge of 0 isn't counted, since some of the charge is in a band. If it is counted, then by HSE06's own states, at 0 and −1, (0/−1) lies 0.06 eV above the valence-band top. The energy of so spread a hole depends on the cell. At its one k-point, the perfect crystal's highest filled level lies 0.30 eV below the valence-band top, and the hole gains up to 0.13 eV by exchange with itself.", "The remaining notes are on the crystal's structure and ground state.", "At its size, the gap in r²SCAN is typically 20 to 40% too narrow, by our tests, and can be under half the real one."], "on_the_method": {"known_error": "Only two deep acceptors' levels were checked, which were 0.06 and 0.13 eV deeper than measured."}}, "run_times": {"this_property": ["Our DFT code, r²SCAN single point (8 atoms, 48 k-points): 8 s on 4 vCPUs (AMD EPYC).", "Our DFT code, HSE06 single point with band energies (8 atoms, 5×5×5 k-mesh, bands at 4 k-points): 99 s on 16 vCPUs (AMD EPYC).", "Our DFT code, r²SCAN single point with band energies (8 atoms, 128 k-points, bands at 4 k-points): 10 s on 4 vCPUs (AMD EPYC).", "Our DFT code, r²SCAN DFPT Γ-point phonons, permittivity and Born charges with their ground state (8 atoms, 128 k-points, 432-point k-mesh for the density and further k-points of its own for the field's response): 3.2 min on 16 vCPUs (AMD EPYC).", "pydefect, finite-size charge corrections, 8 runs: 2 to 3 s each on 4 vCPUs, summing to 17 s.", "Its runs, timed or not, include those on the perfect crystal, and the semilocal search for the defect's structures."]}}